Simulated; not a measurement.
{"formula": "Ti2PdZn", "space_group": "I4/mmm", "property": "Bader charges", "method": {"name": "r²SCAN, with Bader's analysis of the density", "program": "our DFT code", "known_error": "In our tests on over 100 crystals, our DFT code's and VASP's mean charges of an element differed by 0.01 e in the median, and by about 0.3 e at most, in perchlorates, where our DFT code's match a calculation with all the electrons."}, "notes": ["A Bader charge is not an oxidation state: in a salt it's usually smaller, and in an alloy it also counts how the atoms share the space.", "Our own script averages the atoms' charges, and gives any maximum of the density on a bond between two like atoms of a non-metal or metalloid to those atoms.", "Electrons between the atoms, as in an electride, count as an atom's unless the density has a maximum there.", "The remaining notes are on the crystal's structure and ground state.", "r²SCAN can give a metal moments that are too large, or that the real one lacks, and can choose the wrong order."], "structure": {"cell": {"a": 3.931, "c": 7.992}, "sites": [["Ti", "4d", 0, 0.5, 0.25], ["Pd", "2a", 0, 0, 0], ["Zn", "2b", 0, 0, 0.5]], "relaxed_in": "r²SCAN", "starting_structure": "a calculated one from the Open Quantum Materials Database"}, "values": {"mean_charges_e": {"Ti": 1.1, "Pd": -1.54, "Zn": -0.66}, "mean_basin_volumes_Å3": {"Ti": 11.6, "Pd": 21.9, "Zn": 16.6}}, "ground_state": {"method": "r²SCAN", "program": "our DFT code", "energy_above_hull_meV_per_atom": 50, "magnetic_order": "antiferromagnetic"}, "run_times": {"this_property": ["Our DFT code, r²SCAN single point with Bader charges (8 atoms, 1,728 k-points, spin-polarised): 27 s on 16 vCPUs (AMD EPYC)."]}}